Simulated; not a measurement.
{"formula": "InSiS3", "space_group": "P-31m", "property": "spin–orbit splittings at the band edges", "method": {"name": "r²SCAN with spin–orbit coupling", "program": "dft", "known_error": "In our tests on 11 semiconductors with no atom heavier than tellurium, r²SCAN's split-off energies were typically 5% under the measured ones (in Carrier and Wei, arXiv:cond-mat/0403409), while its gaps are usually too narrow, and its spin splittings have had only one test against measurement (Sakano et al., arXiv:1205.3005)."}, "notes": ["The bands, and so the gap, were made self-consistent with spin–orbit coupling, with no atom moved.", "The crystal has an inversion, which with time reversal keeps every level twofold, so no band's spins are split.", "Coordinates of k are in the reciprocal axes of the conventional cell.", "The remaining notes are on the crystal's structure and ground state.", "The gap in r²SCAN+rVV10 is typically 20 to 30% too narrow, by our tests."], "structure": {"cell": {"a": 6.209, "c": 6.546}, "sites": [["In", "2c", "1/3", "2/3", 0], ["Si", "2e", 0, 0, 0.1721], ["S", "6k", 0.3324, 0, 0.2568]], "relaxed_in": "r²SCAN+rVV10", "starting_structure": "a calculated one from the Alexandria database"}, "values": {"r²SCAN_gap_without_the_coupling_eV": 1.65, "r²SCAN_gap_with_the_coupling_eV": 1.66, "valence_top_at": "near k = (0.37, 0.26, 0.17)", "conduction_bottom_at": "Γ", "valence_spin_splitting_meV": 0, "valence_spin_splitting_coefficient_α_eV_Å": 0, "conduction_spin_splitting_meV": 0, "conduction_spin_splitting_coefficient_α_eV_Å": 0}, "ground_state": {"method": "r²SCAN+rVV10", "program": "dft", "energy_above_hull_meV_per_atom": 0, "magnetic_order": "none"}, "notes_on_the_results": {"notes": ["Without the coupling, neither edge is a threefold level that lies clear of the other bands, so no split-off energy is given."]}, "run_times": {"this_property": ["r²SCAN single point, 2 runs (10 atoms): 4 s (4×4×4 k-mesh) and 7 s (192 k-points) on 4 vCPUs (AMD EPYC).", "r²SCAN single point with band energies, 3 runs (10 atoms, 4×4×4 k-mesh): from 7 s (bands at 33 k-points) to 11 s (bands at 63 k-points) on 4 vCPUs (AMD EPYC), summing to 26 s.", "r²SCAN+SOC single point with band energies (10 atoms, 4×4×4 k-mesh, with a search for the band edges): 1.9 min on 16 vCPUs (AMD EPYC).", "Together these used 33 vCPU-minutes."]}}